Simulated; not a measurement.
{"formula": "CaTiWO6", "space_group": "P-31c", "property": "band gap", "method": {"name": "HSE06, without phonons or spin–orbit coupling, but for the values that name the coupling", "program": "dft"}, "notes": ["HSE06's band edges were sought on its k-mesh, at points where the ground state's bands lie at or near their edges, and where its own levels pointed to a narrower gap. So a place that symmetry doesn't fix is usually taken from those bands, and is only rough.", "The change that spin–orbit coupling makes to the gap is from HSE06 made self-consistent with it.", "Coordinates of k are in the reciprocal axes of the conventional cell."], "values": {"band_gap_eV": 4.91, "gap_type": "indirect", "valence_top_at": "near k = (0.38, 0, 0)", "conduction_bottom_at": "M", "least_direct_gap_eV": 4.94, "least_direct_gap_at": "M", "band_gap_with_spin_orbit_eV": 4.81, "least_direct_gap_with_spin_orbit_eV": 4.84}, "structure": {"cell": {"a": 5.125, "c": 9.985}, "sites": [["Ca", "2b", 0, 0, 0], ["Ti", "2c", "1/3", "2/3", 0.25], ["W", "2d", "2/3", "1/3", 0.25], ["O", "12i", 0.0057, 0.3752, 0.6435]], "relaxed_in": "r²SCAN", "starting_structure": "a calculated one from the Alexandria database"}, "ground_state": {"method": "r²SCAN", "program": "dft", "energy_above_hull_meV_per_atom": 52, "band_gap_eV": 3.77, "band_gap_with_spin_orbit_eV": 3.68, "magnetic_order": "none"}, "notes_on_the_results": {"notes": ["At their nearest, the two edges' k-points lie 0.18 Å⁻¹ apart."], "on_the_method": {"known_error": "In our tests on 35 oxides of early transition metals to which it gave over 4 eV, HSE06's gap was always wider than the measured one, mostly an edge of absorption, by 1.0 eV on average."}}, "run_times": {"this_property": ["HSE06 single point with band energies (18 atoms, 32 k-points, bands at 1 k-point): 19 s on 16 vCPUs (AMD EPYC).", "HSE06+SOC single point with band energies (18 atoms, 32 k-points, bands at 1 k-point): 93 s on 32 vCPUs (AMD EPYC).", "Together these used 55 vCPU-minutes."]}}